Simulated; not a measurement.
{"formula": "Pr2O3", "space_group": "P-3m1", "property": "relaxed structure and ground state", "method": {"name": "vdW-DF-cx", "program": "VASP 6.6.1", "in_general": "The crystal is relaxed with density functional theory in VASP, a plane-wave PAW code, using vdW-DF-cx, a nonlocal van der Waals functional, with spin. DFT starts from a learned potential's guess (PET-MAD or PET-OMat) where that lies near the starting structure, and from the starting structure too where the guess goes far. A few collinear magnetic orders are tried wherever a moment survives, and the relaxation keeps the starting symmetry unless such an order lowers it. All this is at 0 K, for perfectly ordered crystals, without zero-point energy, spin–orbit coupling or a Hubbard U. VASP gives the energies, forces and stresses, and our own optimiser moves the atoms and the cell, with the stress corrected for the finite cutoff.", "caveats": ["Holding 4f in the core can leave false steps in formation energy against La and Lu, which keep it in the valence. We haven't measured them in vdW-DF-cx. A frozen 4f shell overstates the lanthanides' contraction. In our r²SCAN tests against measured cells, insulators' volumes were typically 2% too large with Pr or Nd and 1 to 2% too small with Dy to Tm, against 0.5% too large with Y, La or Lu.", "A structure of 1926 has it in P321. This is the accepted one, in P-3m1.", "Our PAW files hold the 4f electrons of Pr in the core, as those of a trivalent ion, so its 4f moments and levels are left out unless a method treats that shell by name."]}, "notes": ["Pr is calculated as trivalent, with its 4f electrons held in the core, so their moment and levels are left out.", "Holding 4f in the core can leave false steps in formation energy against La and Lu, which keep it in the valence. We haven't measured them in vdW-DF-cx. A frozen 4f shell overstates the lanthanides' contraction. In our r²SCAN tests against measured cells, insulators' volumes were typically 2% too large with Pr or Nd and 1 to 2% too small with Dy to Tm, against 0.5% too large with Y, La or Lu."], "values": {"volume_Å3_per_atom": 15.64, "density_g_per_cm3": 7.0, "formation_energy_eV_per_atom": -3.414, "band_gap_eV": 3.76, "least_direct_gap_eV": 4.03, "magnetic_order_without_4f_moments": "none"}, "structure": {"cell": {"a": 3.877, "c": 6.01}, "sites": [["Pr", "2d", "1/3", "2/3", 0.2463], ["O", "1a", 0, 0, 0], ["O", "2d", "1/3", "2/3", 0.6459]], "relaxed_in": "vdW-DF-cx", "starting_structure": "a calculated one from the Materials Project", "before_relaxation": {"space_group": "P-3m1", "cell": {"a": 3.889, "c": 6.059}, "sites": [["Pr", "2d", "1/3", "2/3", 0.2472], ["O", "1a", 0, 0, 0], ["O", "2d", "1/3", "2/3", 0.6455]]}}, "notes_on_the_results": {"notes": ["Relaxed Pr₂O₃: space group P-3m1, 5 atoms in the primitive cell, 15.64 Å³ per atom, 7.00 g/cm³", "Neighbours: Pr has 7 O (3 at 2.33, 1 at 2.40 and 3 at 2.68 Å). O1 has 6 Pr at 2.68 Å. O2 has 4 Pr (3 at 2.33 and 1 at 2.40 Å). The shortest Pr–Pr distance is 3.71 Å.", "Formation energy: −3.414 eV per atom, from double hcp Pr (space group P6_3/mmc) and O₂ molecules.", "Magnetism: no moments survive from a start with parallel spins. Pr's 4f moment is left out, since its 4f electrons are held in the core.", "Band gap (vdW-DF-cx): 3.76 eV, indirect, from Γ to K. The least direct gap is 4.03 eV, at K."]}, "run_times": {"this_calculation": ["VASP, vdW-DF-cx single point, 2 runs (5 atoms): 28 s (288 k-points) and 31 s (75 k-points, spin-polarised, light settings) on 16 vCPUs.", "The learned potential PET-OMat, finite-difference Hessian to precondition DFT's relaxation (5 atoms): 9 s on 4 vCPUs (AMD EPYC).", "VASP, vdW-DF-cx relaxation (5 atoms, 75 k-points, 3 steps): 32 s on 16 vCPUs (AMD EPYC).", "VASP, vdW-DF-cx single point with band energies (5 atoms, 144 k-points, bands at 108 k-points): 37 s on 16 vCPUs (AMD EPYC).", "Together these used 35 vCPU-minutes."]}}